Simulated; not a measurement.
{"formula": "BeGaAlSe4", "space_group": "I-4", "property": "electric field gradients and quadrupole couplings", "method": {"name": "r²SCAN", "program": "dft", "known_error": "In our tests on 74 crystals, 83 quadrupole couplings of various elements lay typically 10% from the measured ones, and within 25% four times in five, though small ones can be far off."}, "notes": ["The gradients are for atoms at rest. Vzz is the tensor's principal value of largest size. A coupling is the size of eQVzz/h, for the isotope's tabulated quadrupole moment Q (Stone, IAEA, INDC(NDS)-0833, 2021).", "The remaining notes are on the crystal's structure and ground state.", "The gap in r²SCAN is typically 20 to 30% too narrow, by our tests."], "values": {"sites": {"Be": {"Vzz_1e21_V_per_m2": -0.041, "asymmetry": 0.0, "isotope": "9Be", "quadrupole_coupling_size_MHz": 0.053, "highest_NQR_line_MHz": 0.026}, "Ga": {"Vzz_1e21_V_per_m2": 0.104, "asymmetry": 0.0, "isotope": "69Ga", "quadrupole_coupling_size_MHz": 0.432, "highest_NQR_line_MHz": 0.216}, "Al": {"Vzz_1e21_V_per_m2": -0.053, "asymmetry": 0.0, "Vzz_axis": "along c", "isotope": "27Al", "quadrupole_coupling_size_MHz": 0.186, "highest_NQR_line_MHz": 0.056}, "Se": {"Vzz_1e21_V_per_m2": -21.0, "asymmetry": 0.61}}}, "structure": {"cell": {"a": 5.426, "c": 10.7}, "sites": [["Be", "2a", 0, 0, 0], ["Ga", "2c", 0, 0.5, 0.25], ["Al", "2d", 0, 0.5, 0.75], ["Se", "8g", 0.2461, 0.2489, 0.8868]], "relaxed_in": "r²SCAN", "starting_structure": "a calculated one from the Alexandria database"}, "ground_state": {"method": "r²SCAN", "program": "dft", "energy_above_hull_meV_per_atom": 0, "magnetic_order": "none"}, "notes_on_the_results": {"notes": ["By Löwdin's projections, Al's p orbital along the axis of Vzz holds 0.54 electrons, and the two across it 0.54 each on average. These counts move charge from anions to cations, so they compare only between sites with like neighbours, and to about 0.03 electron. In our tests an imbalance of under 0.2 electron followed the gradient poorly."]}, "run_times": {"this_property": ["r²SCAN single point with electric field gradients (7 atoms, 245 k-points): 19 s on 4 vCPUs (Intel Xeon).", "r²SCAN single point (7 atoms, 245 k-points): 14 s on 4 vCPUs (Intel Xeon).", "Together these used 2.2 vCPU-minutes."]}}